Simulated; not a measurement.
{"formula": "Cs2SeCl6", "space_group": "Fm-3m", "property": "band gap", "method": {"name": "HSE06, without phonons or spin–orbit coupling, but for the values that name the coupling", "program": "dft", "known_error": "In our tests on 150 semiconductors to which it gave 1 to 4 eV, HSE06 missed the measured gap by 0.3 eV on average, and was up to about 1 eV too narrow in ionic ones."}, "values": {"band_gap_eV": 3.28, "gap_type": "indirect", "valence_top_at": "W", "conduction_bottom_at": "L", "least_direct_gap_eV": 3.5, "least_direct_gap_at": "L", "band_gap_with_spin_orbit_eV": 3.26}, "structure": {"cell": {"a": 10.204}, "sites": [["Cs", "8c", 0.25, 0.25, 0.25], ["Se", "4a", 0, 0, 0], ["Cl", "24e", 0.2373, 0, 0]], "relaxed_in": "r²SCAN+rVV10", "starting_structure": "a measured one from the Crystallography Open Database"}, "ground_state": {"method": "r²SCAN+rVV10", "program": "dft", "energy_above_hull_meV_per_atom": 0, "band_gap_eV": 2.7, "magnetic_order": "none"}, "notes_on_the_results": {"notes": ["The gap with spin–orbit coupling is HSE06's, less the 0.02 eV that the coupling takes from the gap in r²SCAN on this structure."]}, "run_times": {"this_property": ["HSE06 single point (9 atoms, 4×4×4 k-mesh): 12 s on 16 vCPUs (AMD EPYC).", "r²SCAN single point, 2 runs (9 atoms): 6 s (4×4×4 k-mesh) and 7 s (5×5×5 k-mesh) on 4 vCPUs (AMD EPYC).", "r²SCAN single point with band energies, 2 runs (9 atoms, 4×4×4 k-mesh): 8 s (bands at 13 k-points) and 9 s (bands at 22 k-points) on 4 vCPUs (AMD EPYC).", "r²SCAN+SOC single point with band energies (9 atoms, 4×4×4 k-mesh, with a search for the band edges over many further k-points): 6 s on 16 vCPUs (AMD EPYC).", "Together these used 6.8 vCPU-minutes.", "Of these, the runs added for a study of the band edges with spin–orbit coupling (methods run: r²SCAN, r²SCAN+SOC) used 3.6 vCPU-minutes.", "A calculation may also rest on runs that weren't added for it."]}}